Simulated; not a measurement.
{"formula": "TaPd8Zn2", "space_group": "C2/m", "property": "plasma frequency and Fermi velocity", "method": {"name": "r²SCAN", "program": "The DFT code and BoltzTraP2 26.3.1", "known_error": "In our tests on 28 metals, its plasma frequencies missed the measured ones by 13% in the median and were mostly too high, most of all in the magnets Fe and FeSn, at 1.7 and 2.6 times the measured."}, "notes": ["BoltzTraP2 interpolated the bands from 2731 irreducible k-points. The sums over the Fermi surface are at 300 K, without spin–orbit coupling. The plasma frequency is Drude's, unscreened. All electrons are taken to have one mean free path λ, which isn't calculated. Correlations that make electrons heavier are left out."], "values": {"plasma_frequency_eV": 3.35, "rms_fermi_velocity_1e5_m_per_s": 3.44, "resistivity_times_mean_free_path_1e-16_ohm_m2": 17.5, "lowest_plasma_frequency_eV": 2.81, "highest_plasma_frequency_eV": 3.75, "resistivity_times_mean_free_path_along_best_axis_1e-16_ohm_m2": 15.9, "resistivity_times_mean_free_path_along_worst_axis_1e-16_ohm_m2": 19.6}, "structure": {"cell": {"a": 13.853, "b": 3.984, "c": 6.189, "beta": 107.77}, "sites": [["Ta", "2a", 0, 0, 0], ["Pd", "4i", 0.0989, 0, 0.4559], ["Pd", "4i", 0.1804, 0, 0.9238], ["Pd", "4i", 0.3596, 0, 0.8088], ["Pd", "4i", 0.4571, 0, 0.27], ["Zn", "4i", 0.2792, 0, 0.355]], "relaxed_in": "r²SCAN", "starting_structure": "a calculated one from the Alexandria database"}, "ground_state": {"method": "r²SCAN", "program": "dft", "energy_above_hull_meV_per_atom": 65, "magnetic_order": "none"}, "notes_on_the_results": {"notes": ["The plasma frequency is 3.75 eV at 27° from [101], 3.41 at 16° from [10−1] and 2.81 along b, with a root mean square of 3.35. On their own k-mesh, these sums have 0.54 states per eV and atom at the Fermi level.", "The resistivity times λ is 15.9 × 10⁻¹⁶ Ω m² at 8° from the normal to the ab plane, 17.3 at 8° from a and 19.6 along b, with a harmonic mean of 17.5."]}, "run_times": {"this_property": ["r²SCAN single point with band energies, 9 runs (11 atoms, 336 k-points): from 10 s (bands at 128 k-points) to 37 s (bands at 910 k-points) on 16 vCPUs, summing to 3.4 min.", "BoltzTraP2, band interpolation and Boltzmann transport, 4 runs (11 atoms, 6 bands): from 4 s (128 irreducible k-points) to 37 s (2,731 irreducible k-points) on 4 vCPUs (Intel Xeon), summing to 53 s.", "Together these used 58 vCPU-minutes."]}}